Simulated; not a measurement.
{"formula": "In2Te2S", "space_group": "C2/m", "property": "infrared spectrum", "method": {"name": "r²SCAN+rVV10, from the harmonic vibrations at Γ and the Born charges, with the response to a field in r²SCAN", "program": "dft", "known_error": "In our tests of r²SCAN on 200 measured infrared and Raman lines of 41 crystals, half of the frequencies were within 1.6% and nine in ten within 7%, soft ones worst, but no intensity was compared with a measurement."}, "notes": ["By symmetry, the optical modes are 10Ag + 5Bg, seen in Raman spectra alone; and 4Au + 8Bu, seen in infrared spectra alone.", "Only a few kinds of bond are examined in naming a mode's motion, so it may also stretch others.", "The lines are at their harmonic, transverse frequencies, and a negative one is imaginary. Stability away from Γ wasn't calculated. Intensities are areas, averaged over directions and for a mole of the formula as it's written. A relative one has the largest as 100, and is null where symmetry forbids the line. Brackets give the direction of the field that is absorbed. Only the main shares of the kinetic energy are given.", "The values leave out spin–orbit coupling.", "The remaining notes are on the crystal's structure and ground state.", "The gap in r²SCAN+rVV10 is typically 20 to 30% too narrow, by our tests.", "With spin–orbit coupling a gap in r²SCAN+rVV10 is usually too narrow, so it needn't be nearer the real one than the gap without."], "caution": "Some of these results are doubtful; see the notes after them.", "structure": {"cell": {"a": 15.414, "b": 4.317, "c": 11.884, "beta": 118.47}, "sites": [["In", "4i", 0.1514, 0, 0.0056], ["In", "4i", 0.2192, 0, 0.3619], ["Te", "4i", 0.1454, 0, 0.5438], ["Te", "4i", 0.3676, 0, 0.1578], ["S", "4i", 0.0816, 0, 0.1502]], "relaxed_in": "r²SCAN+rVV10", "starting_structure": "a calculated one from the Alexandria database"}, "values": {"infrared_active_lines": 12, "strongest_line_cm-1": null, "as_calculated_for_the_unstable_structure": {"strongest_line_cm-1": 343, "its_intensity_km_per_mol": 351, "total_intensity_km_per_mol": 995, "highest_polar_longitudinal_frequency_cm-1": 365, "lines": [{"frequency_cm-1": -31, "symmetry": "Bg", "relative_intensity": null, "raman_active": true, "kinetic_energy": "S 97%", "motion": "turns In₂S groups"}, {"frequency_cm-1": 12, "symmetry": "Au (∥ b)", "relative_intensity": 16, "raman_active": false, "kinetic_energy": "S 93%", "motion": "turns In₂S groups"}, {"frequency_cm-1": 18, "symmetry": "Bu (⊥ b)", "relative_intensity": 3, "raman_active": false, "kinetic_energy": "In 52%, Te 44%", "motion": "turns In₂S groups"}, {"frequency_cm-1": 22, "symmetry": "Au (∥ b)", "relative_intensity": 0, "raman_active": false, "kinetic_energy": "In 50%, Te 50%"}, {"frequency_cm-1": 37, "symmetry": "Ag", "relative_intensity": null, "raman_active": true, "kinetic_energy": "In 56%, Te 44%"}, {"frequency_cm-1": 38, "symmetry": "Ag", "relative_intensity": null, "raman_active": true, "kinetic_energy": "Te 57%, In 41%"}, {"frequency_cm-1": 50, "symmetry": "Bg", "relative_intensity": null, "raman_active": true, "kinetic_energy": "In 51%, Te 49%"}, {"frequency_cm-1": 52, "symmetry": "Bg", "relative_intensity": null, "raman_active": true, "kinetic_energy": "In 52%, Te 46%"}, {"frequency_cm-1": 59, "symmetry": "Bu (⊥ b)", "relative_intensity": 1, "raman_active": false, "kinetic_energy": "Te 67%, In 29%"}, {"frequency_cm-1": 82, "symmetry": "Ag", "relative_intensity": null, "raman_active": true, "kinetic_energy": "In 51%, Te 40%"}, {"frequency_cm-1": 102, "symmetry": "Ag", "relative_intensity": null, "raman_active": true, "kinetic_energy": "Te 48%, In 47%"}, {"frequency_cm-1": 113, "symmetry": "Bu (⊥ b)", "relative_intensity": 15, "raman_active": false, "kinetic_energy": "Te 58%, In 39%", "motion": "stretches In–Te"}, {"frequency_cm-1": 117, "symmetry": "Ag", "relative_intensity": null, "raman_active": true, "kinetic_energy": "Te 61%, In 39%", "motion": "stretches In–Te"}, {"frequency_cm-1": 127, "symmetry": "Ag", "relative_intensity": null, "raman_active": true, "kinetic_energy": "Te 52%, In 48%", "motion": "stretches In–Te"}, {"frequency_cm-1": 128, "symmetry": "Bu (⊥ b)", "relative_intensity": 16, "raman_active": false, "kinetic_energy": "In 47%, Te 46%", "motion": "stretches In–Te"}, {"frequency_cm-1": 136, "symmetry": "Au (∥ b)", "relative_intensity": 28, "raman_active": false, "kinetic_energy": "In 50%, Te 50%", "motion": "stretches In–Te"}, {"frequency_cm-1": 139, "symmetry": "Bg", "relative_intensity": null, "raman_active": true, "kinetic_energy": "Te 50%, In 49%", "motion": "stretches In–Te"}, {"frequency_cm-1": 143, "symmetry": "Au (∥ b)", "relative_intensity": 35, "raman_active": false, "kinetic_energy": "Te 50%, In 50%", "motion": "stretches In–Te"}, {"frequency_cm-1": 146, "symmetry": "Bg", "relative_intensity": null, "raman_active": true, "kinetic_energy": "Te 53%, In 47%", "motion": "stretches In–Te"}, {"frequency_cm-1": 153, "symmetry": "Ag", "relative_intensity": null, "raman_active": true, "kinetic_energy": "Te 54%, In 35%", "motion": "stretches In–Te"}, {"frequency_cm-1": 163, "symmetry": "Ag", "relative_intensity": null, "raman_active": true, "kinetic_energy": "Te 44%, In 43%", "motion": "stretches In–Te"}, {"frequency_cm-1": 169, "symmetry": "Bu (⊥ b)", "relative_intensity": 6, "raman_active": false, "kinetic_energy": "Te 46%, In 45%", "motion": "stretches In–Te"}, {"frequency_cm-1": 180, "symmetry": "Bu (⊥ b)", "relative_intensity": 8, "raman_active": false, "kinetic_energy": "In 57%, Te 39%", "motion": "stretches In–Te"}, {"frequency_cm-1": 309, "symmetry": "Bu (⊥ b)", "relative_intensity": 56, "raman_active": false, "kinetic_energy": "S 75%, In 25%", "motion": "stretches In–S symmetrically"}, {"frequency_cm-1": 314, "symmetry": "Ag", "relative_intensity": null, "raman_active": true, "kinetic_energy": "S 74%, In 26%", "motion": "stretches In–S"}, {"frequency_cm-1": 343, "symmetry": "Bu (⊥ b)", "relative_intensity": 100, "raman_active": false, "kinetic_energy": "S 83%, In 17%", "motion": "stretches In–S antisymmetrically"}, {"frequency_cm-1": 376, "symmetry": "Ag", "relative_intensity": null, "raman_active": true, "kinetic_energy": "S 84%, In 15%", "motion": "stretches In–S antisymmetrically"}]}}, "ground_state": {"method": "r²SCAN+rVV10", "program": "dft", "energy_above_hull_meV_per_atom": 65, "magnetic_order": "none"}, "notes_on_the_results": {"notes": ["No line or strength counts as a value, since the structure is unstable.", "The Born charges, as means over directions and each element's atoms, are 2.68 for In, −1.64 for Te and −2.09 for S. A line's dipole needn't follow from the mean Born charges, since their principal values run from 1.28 to 3.48 for In, from −2.45 to −0.71 for Te and from −2.91 to −1.06 for S.", "An imaginary frequency means that in r²SCAN+rVV10 the crystal would distort along that vibration. Moving the atoms along the vibration at 31i cm⁻¹ would lower the space group to P-1.", "The polar mode at 12 cm⁻¹ is so soft that a small error in the forces would move it far."]}, "run_times": {"this_property": ["r²SCAN+rVV10 finite-difference Γ-point phonons with their ground state (10 atoms, 54 k-points): 77 s on 16 vCPUs (AMD EPYC).", "r²SCAN DFPT permittivity and Born charges with their ground state (10 atoms, 54 k-points, 225-point k-mesh for the density and further k-points of its own for the field's response): 2.2 min on 16 vCPUs (AMD EPYC).", "Together these used 55 vCPU-minutes."]}}